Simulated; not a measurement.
{"fragment": "HfCpCl", "formula": "HfC5H5Cl", "abbreviations": {"Cp": "cyclopentadienyl, C5H5"}, "face": "HfSi(210)", "about": "Part of a network of reactions for the thermal atomic layer deposition of HfSi on itself. The slab was cut from the crystal at rev-vdW-DF2's lattice (a = 6.878, b = 3.778, c = 5.234 Å), and is 6.0 Å thick, with its lowest 42% of atoms held and Si outermost. In rev-vdW-DF2 it had the lowest surface energy of 39 endings of 9 low-index faces that aren't polar, each in its smallest cell, at chemical potentials midway between those of the film's equilibria with its two neighbouring solids. In rev-vdW-DF2's tests of this slab with Cl, CO and an adatom, a finer k-mesh than the energies' moved an energy of adsorption by up to 0.004 eV (0.2%), a wider cell (where the site was the same) by 0.009 eV (0.5%), and more held layers by 0.07 eV (4.1%), where the percentages are of those energies' mean size.", "method": "Plane-wave PAW DFT. rev-vdW-DF2 made the structures and vibrations, from starts that learned potentials proposed, and r²SCAN+rVV10, optB88-vdW and RPBE are single points on those structures. optB88-vdW is close kin to rev-vdW-DF2, so their agreement shows little, and RPBE has no dispersion, so it binds large fragments too weakly. A star marks what is adsorbed. Each fragment is alone in its cell on a clean face, where a film that grows is crowded and rough. Energies are electronic, with no zero-point energy unless they say so. The slab is Hf24Si24, with its lowest 20 atoms held, in a cell of 1.07 nm² by 25 Å, with a dipole correction. Its k-mesh is 2×2 shifted for structures and 3×3 for energies, which are extrapolated from a Gaussian smearing of 0.2 eV. Each energy had a search for lower electronic states. rev-vdW-DF2's also tested for a magnet, and the other methods have spin only where it found one. Free molecules and solids were relaxed in rev-vdW-DF2 too, in cells and meshes of their own, and each method has one cutoff for them and the slab. Atoms count as bonded within 1.22 times the sum of their covalent radii plus 0.1 Å, and hollows of different stacking aren't told apart. Wavenumbers are with the slab held still, so by the reduced mass the stretch of a bond to one of its atoms is too low, by up to about half where that atom is much the lighter.", "search": "The learned potential PET-MAD relaxed 112 starts, which were made by docking it at random sites. It then tried 96 changes to the lowest. Another learned potential relaxed 144 more starts. DFT relaxed 2 of the proposed structures.", "known_errors": ["Against 9 binding energies of H, O and small molecules on Ru, Rh and Ir, derived from measurements, the mean absolute error was 0.33 eV (29% of the mean size) in rev-vdW-DF2, 0.49 (43%) in r²SCAN+rVV10, 0.33 (29%) in optB88-vdW and 0.29 (25%) in RPBE. In rev-vdW-DF2, all of them were too strong. RPBE's error is mostly that of NH₃ and two alkanes, which it binds too weakly or not at all. In rev-vdW-DF2, 7 differences between them of over 0.2 eV (0.61 on average) were 25% off, and 100% had the right sign. So rev-vdW-DF2 missed our pass mark (0.2 eV and 25%, with differences under 50% off and 85% right in sign). Trends between faces are barely tested. No measured case had a halogen, a precursor or a large ligand, or was on Mo or a compound.", "In all 26 whole reactions that were checked against tabulated enthalpies (of metal halides, carbonyls and RuO₄), all four methods put the way from the gaseous precursor to the film too far uphill, by a mean 1.6 to 1.9 eV a molecule (47% to 57% of the mean size). Their spread doesn't show this error, and how it's shared among the steps is unknown.", "A random 75 early fragments were searched again, about three times as hard and from another seed. In rev-vdW-DF2 that found a state over 0.1 eV lower (3% of a mean formation energy) in 6 of them, by at most 0.8 eV. The larger ones among them had had about 50 to 65 starts on PET-MAD, where later ones have 112."], "first_starts_that_became_something_else_on_PET-MAD": {"HfH(cyclo[CCHCHCHCH])Cl*": 3, "Hf(Cp)* + Cl*": 1}, "formation_energy_eV": {"reaction": "Hf(solid) + 5 CH4(g) + HCl(g) → HfCpCl* + 8 H2(g)", "rev-vdW-DF2": 1.68, "r²SCAN+rVV10": 2.11, "optB88-vdW": 1.61, "RPBE": 3.46, "range": "1.85 eV, 84% of their mean size (0.50 eV without RPBE)", "signs": "agree"}, "in_rev-vdW-DF2": {"bonded": "Hf to 4 Hf and 2 Si; C to 1 Hf; Cl to 1 Hf", "bonds_to_the_slab_Å": {"Hf1–Si(s)": [2.58, 2.83], "Hf1–Hf(s)": [3.17, 3.27, 3.44, 3.8], "C2–Hf(s)": [2.8], "Cl12–Hf(s)": [2.61]}, "own_bonds_Å": {"Hf1–C2": 2.46, "Hf1–C4": 2.5, "C2–C4": 1.43, "Hf1–C6": 2.5, "C4–C6": 1.41, "Hf1–C8": 2.5, "C6–C8": 1.43, "Hf1–C10": 2.49, "C2–C10": 1.43, "C8–C10": 1.41, "Hf1–Cl12": 2.48}, "bader_charge_e": 0.2, "bader_charges_e": {"Hf1": 1.48, "C2": -0.27, "C4": -0.15, "C6": -0.15, "C8": -0.14, "C10": -0.15, "Cl12": -0.69}, "work_function_eV": {"clean": 4.4, "with_it": 3.81}, "d_band_centre_of_the_bonded_atoms_when_clean_eV": 1.42, "largest_move_of_a_slab_atom_Å": 0.32, "wavenumbers_cm-1": "45 60 69 96 96 113 126 187 268 272 281 289 589 594 776 784 813 824 845 879 928 944 998 1036 1051 1104 1221 1330 1353 1402 1414 2879 3127 3134 3141 3150", "poses_and_their_eV_above_it_on_the_structures_mesh": [["Hf to 4 Hf and 2 Si; C to 1 Hf; Cl to 1 Hf", 0.0], ["Hf to 3 Hf and 2 Si; C to 1 Hf; Cl to 1 Hf", 0.01]], "structure_Å": "Hf1 0.00 0.00 1.55; C2 1.17 -1.99 2.41; H3 1.78 -2.77 1.91; C4 -0.20 -2.15 2.80; H5 -0.87 -2.93 2.45; C6 -0.51 -1.12 3.72; H7 -1.49 -0.95 4.18; C8 0.66 -0.34 3.93; H9 0.74 0.53 4.57; C10 1.70 -0.88 3.14; H11 2.72 -0.51 3.06; Cl12 -0.61 2.30 2.28; Si(s) -0.14 -0.21 -1.02; Hf(s) 2.26 1.02 -0.85; Hf(s) -1.66 -2.42 -0.86; Hf(s) 1.60 -2.13 -0.36; Hf(s) -0.73 2.45 -0.33; Si(s) -2.39 0.21 0.05"}, "run_times": ["a search for a fragment's poses with the learned potential PET-MAD (60 atoms): 473 s on 16 vCPUs (Intel Xeon).", "relaxations with a learned potential, and not DFT (60 atoms): 27 s on one shared H100.", "rev-vdW-DF2 relaxation of a slab, 3 runs (48 to 60 atoms): 69 to 455 s each on 16 vCPUs (Intel Xeon).", "rev-vdW-DF2 single point on a slab, with a search for lower electronic states, 4 runs (48 to 60 atoms): 46 to 682 s each on 16 vCPUs (AMD EPYC, Intel Xeon).", "r²SCAN+rVV10 single point on a slab, with a search for lower electronic states, 2 runs (48 to 60 atoms): 94 to 452 s each on 16 vCPUs (AMD EPYC, Intel Xeon).", "optB88-vdW single point on a slab, with a search for lower electronic states, 2 runs (48 to 60 atoms): 55 to 80 s each on 16 vCPUs (Intel Xeon).", "RPBE single point on a slab, with a search for lower electronic states, 2 runs (48 to 60 atoms): 33 to 98 s each on 16 vCPUs (AMD EPYC, Intel Xeon).", "rev-vdW-DF2 force constants of an adsorbate by finite differences in the DFT code, 2 runs (60 atoms): 424 to 989 s each on 16 vCPUs (AMD EPYC, Intel Xeon)."]}